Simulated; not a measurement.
{"formula": "Zn2GaPN4", "space_group": "I-4", "property": "electronic permittivity and Born charges", "method": {"name": "HSE06 perturbation theory, with the ions held, on the structure from r²SCAN", "program": "dft", "known_error": "In our tests of HSE06 on 19 crystals without moments, the electronic permittivity was typically 2% from the measured one, and at worst 35% too low."}, "notes": ["The indices and the reflectance, at normal incidence, hold well below the gap and above the vibrations, and the polarisability is by Clausius and Mossotti's relation. A single permittivity is a mean over directions, and the single index and the reflectance follow from the mean electronic permittivity. The principal indices are listed lowest first, and the birefringence is their spread.", "Tensors have x along a and y in the plane of a and b, and a Born tensor is that of the atom at its site's listed position, with a row for each direction of the field. An element's sites are numbered in the structure's order.", "The structure's stability wasn't tested in HSE06.", "The remaining notes are on the crystal's structure and ground state.", "The gap in r²SCAN is typically 20 to 30% too narrow, by our tests."], "caution": "The crystal's structure or ground state is in some doubt; see the notes after the results.", "values": {"electronic_permittivity": 4.85, "refractive_index": 2.2, "principal_refractive_indices": [2.197, 2.206, 2.206], "birefringence": 0.009, "reflectance_below_the_gap": 0.141, "electronic_polarisability_Å3_per_formula_unit": 11.4, "electronic_permittivity_tensor": [[4.87, 0, 0], [0, 4.87, 0], [0, 0, 4.83]], "born_charges_e": [{"site": "Zn1", "mean": 1.97, "tensor": [[1.93, 0.07, 0], [-0.07, 1.93, 0], [0, 0, 2.06]]}, {"site": "Zn2", "mean": 2.07, "tensor": [[2.3, -0.02, 0], [0.02, 2.3, 0], [0, 0, 1.61]]}, {"site": "Ga", "mean": 2.81, "tensor": [[2.69, -0.12, 0], [0.12, 2.69, 0], [0, 0, 3.06]]}, {"site": "P", "mean": 3.59, "tensor": [[3.55, 0.13, 0], [-0.13, 3.55, 0], [0, 0, 3.67]]}, {"site": "N", "mean": -2.61, "tensor": [[-2.53, 0.29, 0.38], [0.32, -2.7, -0.57], [0.34, -0.47, -2.6]]}]}, "structure": {"cell": {"a": 4.471, "c": 8.479}, "sites": [["Zn", "2a", 0, 0, 0], ["Zn", "2c", 0, 0.5, 0.25], ["Ga", "2b", 0, 0, 0.5], ["P", "2d", 0, 0.5, 0.75], ["N", "8g", 0.2047, 0.2784, 0.6363]], "relaxed_in": "r²SCAN", "starting_structure": "a calculated one from the Alexandria database"}, "ground_state": {"method": "r²SCAN", "program": "dft", "energy_above_hull_meV_per_atom": 12, "magnetic_order": "none"}, "notes_on_the_results": {"notes": ["The remaining notes are on the crystal's structure and ground state.", "The crystal lies 12 meV per atom above another structure of this formula, one from our own calculations in space group Pc."]}, "run_times": {"this_property": ["HSE06 single point (8 atoms, 32 k-points): 8 s on 16 vCPUs (AMD EPYC).", "HSE06 DFPT permittivity and Born charges with their ground state (8 atoms, 32 k-points): 57 s on 16 vCPUs (AMD EPYC).", "HSE06 DFPT permittivity and Born charges with their ground state (8 atoms, 128 k-points, 128-point k-mesh for the field's response in a reduced basis, 3×3×3 k-mesh for the exact exchange in that response): 6.9 min on 32 vCPUs (AMD EPYC).", "Together these used 4.0 vCPU-hours."]}}